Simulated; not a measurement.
{"formula": "Ce4MgTi3O12", "space_group": "P-1", "property": "Bader charges", "method": {"name": "r²SCAN+U (U = 1 eV on Ce and 1.4 eV on Ti), with Bader's analysis of the density", "program": "our DFT code", "known_error": "In our tests on over 100 crystals, our DFT code's and VASP's mean charges of an element differed by 0.01 e in the median, and by about 0.3 e at most, in perchlorates, where our DFT code's match a calculation with all the electrons."}, "notes": ["Sites are numbered by element in the order of the structure's list, and are given only where an element's atoms differ by 0.05 e or more.", "A Bader charge is not an oxidation state: in a salt it's usually smaller, and in an alloy it also counts how the atoms share the space.", "Our own script averages the atoms' charges, and gives any maximum of the density on a bond between two like atoms of a non-metal or metalloid to those atoms.", "The remaining notes are on the crystal's structure and ground state.", "In our tests on oxides, the gap in r²SCAN with a U missed measured ones by 0.5 eV on average, and was about as often too wide as too narrow.", "r²SCAN+U can choose the wrong magnetic order, or give one to a crystal that really has none."], "caution": "The crystal's structure or ground state is in some doubt; see the notes after the results.", "structure": {"cell": {"a": 5.558, "b": 5.625, "c": 7.857, "alpha": 89.32, "beta": 90.15, "gamma": 90.38}, "sites": [["Ce", "2i", 0.0117, 0.5494, 0.752], ["Ce", "2i", 0.4954, 0.043, 0.7517], ["Mg", "1a", 0, 0, 0], ["Ti", "1b", 0, 0, 0.5], ["Ti", "1e", 0.5, 0.5, 0], ["Ti", "1h", 0.5, 0.5, 0.5], ["O", "2i", 0.0858, 0.0188, 0.254], ["O", "2i", 0.2073, 0.3045, 0.544], ["O", "2i", 0.2179, 0.2996, 0.9555], ["O", "2i", 0.2987, 0.7996, 0.5454], ["O", "2i", 0.299, 0.7842, 0.9553], ["O", "2i", 0.4148, 0.5163, 0.2433]], "relaxed_in": "r²SCAN+U (U = 1 eV on Ce and 1.4 eV on Ti)", "starting_structure": "a guess, made by putting other elements into another crystal's structure, and relaxing or resizing it with learned potentials"}, "values": {"mean_charges_e": {"Ce": 2.12, "Mg": 1.75, "Ti": 2.15, "O": -1.39}, "charges_of_unlike_sites_e": {"Ti1": 2.06, "Ti2": 2.34, "Ti3": 2.05, "O1": -1.42, "O2": -1.38, "O3": -1.39, "O4": -1.38, "O5": -1.4, "O6": -1.35}, "mean_basin_volumes_Å3": {"Ce": 17.0, "Mg": 4.5, "Ti": 7.4, "O": 12.6}}, "ground_state": {"method": "r²SCAN+U", "program": "our DFT code", "energy_above_hull_meV_per_atom": 0, "magnetic_order": "ferromagnetic", "kind_of_order_is_decided_in_this_method": false}, "notes_on_the_results": {"notes": ["The remaining notes are on the crystal's structure and ground state.", "The magnetic order is undecided, since the lowest states are too close to rank with confidence."]}, "run_times": {"this_property": ["Our DFT code, r²SCAN+U single point with Bader charges (20 atoms, 192 k-points, spin-polarised): 3.9 min on 16 vCPUs (Intel Xeon)."]}}